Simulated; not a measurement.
{"formula": "ReOCl4", "space_group": "P2_1/c", "property": "magnetic ground state among collinear orders", "method": {"name": "r²SCAN+rVV10", "program": "dft", "known_error": "On insulators without a U in our tests, it told rightly whether a magnet has a net moment or is an antiferromagnet in 124 of 135, missed measured ordered moments by 0.4 μB on average, and gave an order to 9 of 22 that really have none. Its competing phases and elements may have used any of our builds. Put on one zero, their energies agreed within 0.13 meV per atom in nine of ten, but about one magnetic run in fifty ended in another state."}, "notes": ["The moments are spins alone, and a site's is that within a sphere whose radius is about 0.4 of its atom's shortest bond.", "A label such as Re1 counts that element's sites, in the structure's order.", "The values with spin–orbit coupling rest on a further run, with no atom moved and the spins started along c. All the others leave it out."], "caution": "Some of these results are doubtful; see the notes after them.", "values": {"magnetic_order": "antiferromagnetic", "kind_of_order_is_decided_in_this_method": true, "net_moment_μB_per_formula_unit": 0.0, "site_moments_μB": {"Re1": [0.29, -0.29], "Re2": [0.29, -0.29], "O1": [0.05, -0.05], "O2": [0.05, -0.05], "Cl1": [0.04, -0.04], "Cl2": [0.05, -0.05], "Cl3": [0.04, -0.04], "Cl4": [0.05, -0.05], "Cl5": [0.05, -0.05], "Cl6": [0.03, -0.03], "Cl7": [0.05, -0.05], "Cl8": [0.04, -0.04]}, "with_spin_orbit": {"sizes_of_spin_moments_μB": {"Re": 0.28}}, "without_it_on_the_same_k_points": {"sizes_of_spin_moments_μB": {"Re": 0.29}}, "list_of_orders": [{"order": "the ground state's order (spins opposed in all of the Re1–Re1 pairs at 4.53 Å, all of the Re1–Re2 pairs at 5.23 Å and all of the Re2–Re2 pairs at 5.25 Å)", "energy_meV_per_magnetic_atom": -4.7}, {"order": "spins opposed in all of the Re1–Re1 pairs at 4.53 Å, none of the Re1–Re2 pairs at 5.23 Å and all of the Re2–Re2 pairs at 5.25 Å", "energy_meV_per_magnetic_atom": -4.4}, {"order": "spins opposed in all of the Re1–Re1 pairs at 4.53 Å, half of the Re1–Re2 pairs at 5.23 Å and all of the Re2–Re2 pairs at 5.25 Å", "energy_meV_per_magnetic_atom": -3.7}, {"order": "parallel spins", "energy_meV_per_magnetic_atom": 0}]}, "structure": {"cell": {"a": 12.229, "b": 5.616, "c": 18.131, "beta": 114.05}, "sites": [["Re", "4e", 0.0933, 0.0978, 0.4184], ["Re", "4e", 0.4068, -0.0073, 0.8319], ["O", "4e", 0.1809, 0.2163, 0.8966], ["O", "4e", 0.3219, 0.691, 0.3571], ["Cl", "4e", 0.0368, 0.6795, 0.8187], ["Cl", "4e", 0.0926, 0.7442, 0.6459], ["Cl", "4e", 0.0916, 0.2513, 0.5351], ["Cl", "4e", 0.2195, 0.684, 0.9979], ["Cl", "4e", 0.2792, 0.2272, 0.2522], ["Cl", "4e", 0.4027, 0.6657, 0.2145], ["Cl", "4e", 0.4058, 0.1591, 0.106], ["Cl", "4e", 0.4659, 0.2244, 0.4302]], "relaxed_in": "r²SCAN+rVV10", "starting_structure": "a measured one from the Crystallography Open Database"}, "ground_state": {"method": "r²SCAN+rVV10", "program": "dft", "energy_above_hull_meV_per_atom": 0}, "notes_on_the_results": {"notes": ["By their coarse meshes of k-points, the list's energies can be several meV off.", "Its volume ends 6% smaller than in the measured structure from which it began. The calculation leaves out thermal and zero-point expansion.", "Spins are opposed in all of the Re1–Re1 pairs at 4.55 Å and in all of the Re1–Re2 pairs at 5.23 Å. The spins form alternating (1 0 −2) layers, 4.1 to 4.4 Å apart.", "This is the lowest state found from 55 collinear starts. The list's distances and energies, per Re, are from rougher runs with fewer k-points, on the structure relaxed from parallel spins. With the two compared states relaxed and with the full k-points, this state lies 4.8 meV per Re below parallel spins. The list leaves out further states, from −3.6 up.", "Where a spin is spread over several atoms, as here, the gap in r²SCAN+rVV10 was typically about half of HSE06's in our tests."]}}